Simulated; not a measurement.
{"material": "amorphous Si₀.₈Al₀.₂O₁.₆₃N₀.₁₈ on GaN", "family": "amorphous insulators on GaN and silicon carbide", "design": {"channel": "GaN", "host": "Si", "guest": "Al", "share": 0.2, "nitrogen": 0.1}, "what": "one periodic stack of amorphous Si₀.₈Al₀.₂O₁.₆₃N₀.₁₈ and GaN(0001), with two interfaces", "formula": "Al9Ga120H18N129O81Si36", "method": "Quenched from the melt with the learned potential PET-MAD, and partly relaxed in r²SCAN with the channel's inner planes held. The barriers use this stack's line-up, HSE06 edges for the channel, and dielectric-dependent PBE0 edges for the vibrating glass. The channel is two mirrored halves, whose backs are capped with hydrogen and face each other across a gap.", "check_against_measurements": {"summary": "Barriers for holes were compared with 18 photoemission values from three groups, mostly of simple oxides on GaN. A change of insulator within one group's values was 0.63 eV off, against 1.03 eV for predicting no change, but among the metal oxides alone it was hardly better than predicting no change. Barriers for electrons failed the same check (1.6 eV off, no better than no change), and oxynitrides, the interface's own dipole and the other properties are unchecked.", "properties": {"barrier for holes": {"bar": "missed, with an error in a change of 0.63 eV, where 0.5 was allowed and predicting no change gives 1.03", "least_change_taken_as_resolved": "0.65 eV"}}, "failed": {"barrier for electrons": "an error in a change of 1.63 eV, against a bar of 0.50 and 1.60 for predicting no change"}}, "known_limit": "Against 12 measured cases on GaN and SiC, ten of this method's conduction edges were within about 0.8 eV, as often high as low. MgO's was about 3 eV too low, and that of an oxide of Al and Ti 1.5 eV too high. So a change in the barrier for electrons between insulators was no better than predicting none.", "caveats": ["By our own rule, a cell is partly crystallised if its cations' strongest Bragg peak is over half a perfect crystal's. Glassy ones have 0.15 to 0.4 of it, and some lie between.", "The hybrid's gaps of these glasses can miss those of real films by about 2 eV either way. Silica's is 9.9 eV against a measured 8.9 (Afanas'ev and Stesmans, 2000), and MgO's barriers on GaN are 2.3 eV for holes and 0.1 for electrons, against a measured 1.2 and 2.8 (Supardan and colleagues, 2019)."], "against_photoemission": "This very pair wasn't compared. In the check's SiO₂ on GaN, the barrier for holes is within 0.1 eV of the median of 2 series of measurements (whose values span 1.2 eV). Nitrogen moves the valence edge, and this design may miss by another amount.", "quench_ps": 13.8, "partly_crystallised": false, "strongest_bragg_peak_of_the_cations": 0.243, "barriers_ev": {"electrons": 3.964, "holes": 1.109}, "r2scan_gap_at_one_k_point_ev": 0.107, "largest_force_left_ev_angstrom": 0.113, "structure_from_learned_potential": {"lattice_angstrom": [[9.567, 5.524, 0.0], [-9.567, 5.524, 0.0], [0.0, 0.0, 48.308]], "sites_fractional": [["Ga", 0.0027, 0.4927, 0.5805], ["Ga", 0.174, 0.8381, 0.5745], ["Ga", 0.0013, 0.0027, 0.5795], ["Ga", 0.1663, 0.3265, 0.5794], ["Ga", 0.3398, 0.6687, 0.5761], ["Ga", 0.3329, 0.1682, 0.5849], ["Ga", 0.5055, 0.4973, 0.582], ["Ga", 0.6725, 0.8374, 0.5805], ["Ga", 0.5161, 0.0241, 0.5836], ["Ga", 0.6549, 0.3088, 0.5835], ["Ga", 0.8319, 0.6625, 0.5789], ["Ga", 0.8364, 0.1649, 0.5791], ["N", 0.1698, 0.6671, 0.5678], ["N", 0.3399, 0.0045, 0.5685], ["N", 0.168, 0.1647, 0.5665], ["N", 0.3358, 0.499, 0.5684], ["N", 0.5029, 0.8421, 0.5699], ["N", 0.5007, 0.3298, 0.5684], ["N", 0.6703, 0.6673, 0.567], ["N", 0.8338, 0.9977, 0.5658], ["N", 0.6763, 0.1672, 0.5637], ["N", 0.8303, 0.4924, 0.5711], ["N", 0.0013, 0.8297, 0.5685], ["N", 0.0051, 0.3313, 0.566], ["Ga", 0.1662, 0.6654, 0.5258], ["Ga", 0.3374, 0.004, 0.5272], ["Ga", 0.1677, 0.1666, 0.5268], ["Ga", 0.3337, 0.4982, 0.5268], ["Ga", 0.5025, 0.8375, 0.5275], ["Ga", 0.5001, 0.3322, 0.5281], ["Ga", 0.6663, 0.6665, 0.5267], ["Ga", 0.833, 0.0004, 0.5264], ["Ga", 0.668, 0.1671, 0.5255], ["Ga", 0.8312, 0.4966, 0.528], ["Ga", 0.9988, 0.8335, 0.5262], ["Ga", 1.0, 0.3316, 0.5264], ["N", 0.0, 0.5, 0.5138], ["N", 0.1667, 0.8333, 0.5138], ["N", 0.0, 0.0, 0.5138], ["N", 0.1667, 0.3333, 0.5138], ["N", 0.3333, 0.6667, 0.5138], ["N", 0.3333, 0.1667, 0.5138], ["N", 0.5, 0.5, 0.5138], ["N", 0.6667, 0.8333, 0.5138], ["N", 0.5, 0.0, 0.5138], ["N", 0.6667, 0.3333, 0.5138], ["N", 0.8333, 0.6667, 0.5138], ["N", 0.8333, 0.1667, 0.5138], ["Ga", 0.0, 0.5, 0.4733], ["Ga", 0.1667, 0.8333, 0.4733], ["Ga", 0.0, 0.0, 0.4733], ["Ga", 0.1667, 0.3333, 0.4733], ["Ga", 0.3333, 0.6667, 0.4733], ["Ga", 0.3333, 0.1667, 0.4733], ["Ga", 0.5, 0.5, 0.4733], ["Ga", 0.6667, 0.8333, 0.4733], ["Ga", 0.5, 0.0, 0.4733], ["Ga", 0.6667, 0.3333, 0.4733], ["Ga", 0.8333, 0.6667, 0.4733], ["Ga", 0.8333, 0.1667, 0.4733], ["N", 0.1667, 0.6667, 0.46], ["N", 0.3333, 1.0, 0.46], ["N", 0.1667, 0.1667, 0.46], ["N", 0.3333, 0.5, 0.46], ["N", 0.5, 0.8333, 0.46], ["N", 0.5, 0.3333, 0.46], ["N", 0.6667, 0.6667, 0.46], ["N", 0.8333, 1.0, 0.46], ["N", 0.6667, 0.1667, 0.46], ["N", 0.8333, 0.5, 0.46], ["N", 0.0, 0.8333, 0.46], ["N", 1.0, 0.3333, 0.46], ["Ga", 0.1667, 0.6667, 0.4195], ["Ga", 0.3333, 1.0, 0.4195], ["Ga", 0.1667, 0.1667, 0.4195], ["Ga", 0.3333, 0.5, 0.4195], ["Ga", 0.5, 0.8333, 0.4195], ["Ga", 0.5, 0.3333, 0.4195], ["Ga", 0.6667, 0.6667, 0.4195], ["Ga", 0.8333, 1.0, 0.4195], ["Ga", 0.6667, 0.1667, 0.4195], ["Ga", 0.8333, 0.5, 0.4195], ["Ga", 0.0, 0.8333, 0.4195], ["Ga", 1.0, 0.3333, 0.4195], ["N", 0.0, 0.5, 0.4063], ["N", 0.1667, 0.8333, 0.4063], ["N", 0.0, 0.0, 0.4063], ["N", 0.1667, 0.3333, 0.4063], ["N", 0.3333, 0.6667, 0.4063], ["N", 0.3333, 0.1667, 0.4063], ["N", 0.5, 0.5, 0.4063], ["N", 0.6667, 0.8333, 0.4063], ["N", 0.5, 0.0, 0.4063], ["N", 0.6667, 0.3333, 0.4063], ["N", 0.8333, 0.6667, 0.4063], ["N", 0.8333, 0.1667, 0.4063], ["Ga", 0.0, 0.5, 0.3658], ["Ga", 0.1667, 0.8333, 0.3658], ["Ga", 0.0, 0.0, 0.3658], ["Ga", 0.1667, 0.3333, 0.3658], ["Ga", 0.3333, 0.6667, 0.3658], ["Ga", 0.3333, 0.1667, 0.3658], ["Ga", 0.5, 0.5, 0.3658], ["Ga", 0.6667, 0.8333, 0.3658], ["Ga", 0.5, 0.0, 0.3658], ["Ga", 0.6667, 0.3333, 0.3658], ["Ga", 0.8333, 0.6667, 0.3658], ["Ga", 0.8333, 0.1667, 0.3658], ["N", 0.1667, 0.6667, 0.3525], ["N", 0.3333, 1.0, 0.3525], ["N", 0.1667, 0.1667, 0.3525], ["N", 0.3333, 0.5, 0.3525], ["N", 0.5, 0.8333, 0.3525], ["N", 0.5, 0.3333, 0.3525], ["N", 0.6667, 0.6667, 0.3525], ["N", 0.8333, 1.0, 0.3525], ["N", 0.6667, 0.1667, 0.3525], ["N", 0.8333, 0.5, 0.3525], ["N", 0.0, 0.8333, 0.3525], ["N", 1.0, 0.3333, 0.3525], ["H", 0.3333, 1.0, 0.3314], ["H", 0.1667, 0.1667, 0.3314], ["H", 0.3333, 0.5, 0.3314], ["H", 0.5, 0.8333, 0.3314], ["H", 0.6667, 0.6667, 0.3314], ["H", 0.6667, 0.1667, 0.3314], ["H", 0.8333, 0.5, 0.3314], ["H", 0.0, 0.8333, 0.3314], ["H", 1.0, 0.3333, 0.3314], ["Ga", 0.9969, 0.4942, 0.0003], ["Ga", 0.1635, 0.8339, 0.9981], ["Ga", 0.9981, 0.0009, 0.9954], ["Ga", 0.1701, 0.3385, 0.0029], ["Ga", 0.3309, 0.6542, 0.9974], ["Ga", 0.3368, 0.1729, 1.0], ["Ga", 0.4977, 0.4958, 0.0024], ["Ga", 0.6708, 0.835, 0.9989], ["Ga", 0.4956, 0.9955, 0.0024], ["Ga", 0.6691, 0.3419, 0.9998], ["Ga", 0.8317, 0.6815, 0.998], ["Ga", 0.8298, 0.1623, 0.0065], ["N", 0.166, 0.6662, 0.0099], ["N", 0.3285, 0.0001, 0.0124], ["N", 0.1688, 0.1694, 0.0126], ["N", 0.3371, 0.5024, 0.0159], ["N", 0.4955, 0.8281, 0.0137], ["N", 0.5028, 0.3303, 0.0147], ["N", 0.6622, 0.6654, 0.0135], ["N", 0.8369, 0.0001, 0.0134], ["N", 0.6642, 0.1683, 0.0121], ["N", 0.8372, 0.5108, 0.0122], ["N", 0.0039, 0.8393, 0.0119], ["N", 0.994, 0.3295, 0.0152], ["Ga", 0.168, 0.6674, 0.0526], ["Ga", 0.3317, 1.0, 0.0536], ["Ga", 0.1667, 0.1664, 0.0532], ["Ga", 0.3346, 0.5017, 0.0549], ["Ga", 0.4992, 0.8311, 0.0534], ["Ga", 0.5, 0.3327, 0.0544], ["Ga", 0.6662, 0.6665, 0.0537], ["Ga", 0.8343, 0.998, 0.0541], ["Ga", 0.6652, 0.1673, 0.0543], ["Ga", 0.8341, 0.5026, 0.0531], ["Ga", 0.0006, 0.8343, 0.0528], ["Ga", 0.0004, 0.334, 0.0553], ["N", 0.0, 0.5, 0.067], ["N", 0.1667, 0.8333, 0.067], ["N", 0.0, 0.0, 0.067], ["N", 0.1667, 0.3333, 0.067], ["N", 0.3333, 0.6667, 0.067], ["N", 0.3333, 0.1667, 0.067], ["N", 0.5, 0.5, 0.067], ["N", 0.6667, 0.8333, 0.067], ["N", 0.5, 0.0, 0.067], ["N", 0.6667, 0.3333, 0.067], ["N", 0.8333, 0.6667, 0.067], ["N", 0.8333, 0.1667, 0.067], ["Ga", 0.0, 0.5, 0.1075], ["Ga", 0.1667, 0.8333, 0.1075], ["Ga", 0.0, 0.0, 0.1075], ["Ga", 0.1667, 0.3333, 0.1075], ["Ga", 0.3333, 0.6667, 0.1075], ["Ga", 0.3333, 0.1667, 0.1075], ["Ga", 0.5, 0.5, 0.1075], ["Ga", 0.6667, 0.8333, 0.1075], ["Ga", 0.5, 0.0, 0.1075], ["Ga", 0.6667, 0.3333, 0.1075], ["Ga", 0.8333, 0.6667, 0.1075], ["Ga", 0.8333, 0.1667, 0.1075], ["N", 0.1667, 0.6667, 0.1208], ["N", 0.3333, 1.0, 0.1208], ["N", 0.1667, 0.1667, 0.1208], ["N", 0.3333, 0.5, 0.1208], ["N", 0.5, 0.8333, 0.1208], ["N", 0.5, 0.3333, 0.1208], ["N", 0.6667, 0.6667, 0.1208], ["N", 0.8333, 1.0, 0.1208], ["N", 0.6667, 0.1667, 0.1208], ["N", 0.8333, 0.5, 0.1208], ["N", 0.0, 0.8333, 0.1208], ["N", 1.0, 0.3333, 0.1208], ["Ga", 0.1667, 0.6667, 0.1613], ["Ga", 0.3333, 1.0, 0.1613], ["Ga", 0.1667, 0.1667, 0.1613], ["Ga", 0.3333, 0.5, 0.1613], ["Ga", 0.5, 0.8333, 0.1613], ["Ga", 0.5, 0.3333, 0.1613], ["Ga", 0.6667, 0.6667, 0.1613], ["Ga", 0.8333, 1.0, 0.1613], ["Ga", 0.6667, 0.1667, 0.1613], ["Ga", 0.8333, 0.5, 0.1613], ["Ga", 0.0, 0.8333, 0.1613], ["Ga", 1.0, 0.3333, 0.1613], ["N", 0.0, 0.5, 0.1745], ["N", 0.1667, 0.8333, 0.1745], ["N", 0.0, 0.0, 0.1745], ["N", 0.1667, 0.3333, 0.1745], ["N", 0.3333, 0.6667, 0.1745], ["N", 0.3333, 0.1667, 0.1745], ["N", 0.5, 0.5, 0.1745], ["N", 0.6667, 0.8333, 0.1745], ["N", 0.5, 0.0, 0.1745], ["N", 0.6667, 0.3333, 0.1745], ["N", 0.8333, 0.6667, 0.1745], ["N", 0.8333, 0.1667, 0.1745], ["Ga", 0.0, 0.5, 0.2151], ["Ga", 0.1667, 0.8333, 0.2151], ["Ga", 0.0, 0.0, 0.2151], ["Ga", 0.1667, 0.3333, 0.2151], ["Ga", 0.3333, 0.6667, 0.2151], ["Ga", 0.3333, 0.1667, 0.2151], ["Ga", 0.5, 0.5, 0.2151], ["Ga", 0.6667, 0.8333, 0.2151], ["Ga", 0.5, 0.0, 0.2151], ["Ga", 0.6667, 0.3333, 0.2151], ["Ga", 0.8333, 0.6667, 0.2151], ["Ga", 0.8333, 0.1667, 0.2151], ["N", 0.1667, 0.6667, 0.2283], ["N", 0.3333, 1.0, 0.2283], ["N", 0.1667, 0.1667, 0.2283], ["N", 0.3333, 0.5, 0.2283], ["N", 0.5, 0.8333, 0.2283], ["N", 0.5, 0.3333, 0.2283], ["N", 0.6667, 0.6667, 0.2283], ["N", 0.8333, 1.0, 0.2283], ["N", 0.6667, 0.1667, 0.2283], ["N", 0.8333, 0.5, 0.2283], ["N", 0.0, 0.8333, 0.2283], ["N", 1.0, 0.3333, 0.2283], ["H", 0.3333, 1.0, 0.2494], ["H", 0.1667, 0.1667, 0.2494], ["H", 0.3333, 0.5, 0.2494], ["H", 0.5, 0.8333, 0.2494], ["H", 0.6667, 0.6667, 0.2494], ["H", 0.6667, 0.1667, 0.2494], ["H", 0.8333, 0.5, 0.2494], ["H", 0.0, 0.8333, 0.2494], ["H", 1.0, 0.3333, 0.2494], ["O", 0.1625, 0.8656, 0.9557], ["Si", 0.979, 0.9861, 0.647], ["N", 0.9568, 0.3984, 0.8197], ["O", 0.0416, 0.8777, 0.6506], ["O", 0.7716, 0.6952, 0.7743], ["O", 0.6628, 0.8145, 0.618], ["Al", 0.295, 0.0519, 0.7049], ["Si", 0.9316, 0.2497, 0.8038], ["O", 0.9306, 0.132, 0.8245], ["O", 0.1765, 0.4438, 0.9732], ["O", 0.4122, 0.5655, 0.8968], ["O", 0.9024, 0.2967, 0.8781], ["O", 0.0565, 0.411, 0.6647], ["O", 0.8385, 0.1178, 0.6937], ["Si", 0.3388, 0.5822, 0.8655], ["O", 0.3721, 0.1773, 0.9596], ["Si", 0.708, 0.1692, 0.6353], ["Si", 0.5562, 0.5498, 0.9046], ["O", 0.3843, 0.6994, 0.9595], ["O", 0.9035, 0.9366, 0.8616], ["O", 0.4261, 0.18, 0.6852], ["Al", 0.3357, 0.0128, 0.9446], ["Si", 0.8102, 0.398, 0.7333], ["O", 0.6103, 0.8553, 0.6957], ["N", 0.6435, 0.6556, 0.9295], ["O", 0.4522, 0.3223, 0.7311], ["O", 0.4565, 0.8892, 0.8142], ["O", 0.8122, 0.4094, 0.9135], ["O", 0.3789, 0.0217, 0.9113], ["O", 0.7942, 0.5273, 0.8422], ["O", 0.0948, 0.1315, 0.6605], ["O", 0.4806, 0.8419, 0.9192], ["O", 0.5573, 0.7469, 0.7883], ["N", 0.4432, 0.6625, 0.84], ["Si", 0.5643, 0.2453, 0.8426], ["O", 0.8374, 0.554, 0.7263], ["Al", 0.8986, 0.2898, 0.6876], ["O", 0.3083, 0.5767, 0.6392], ["O", 0.5061, 0.5178, 0.765], ["O", 0.3261, 0.3528, 0.663], ["Si", 0.0362, 0.766, 0.9319], ["O", 0.6945, 0.6919, 0.7182], ["Si", 0.4026, 0.3306, 0.9436], ["O", 0.2889, 0.6813, 0.883], ["Si", 0.8291, 0.4558, 0.945], ["O", 0.9819, 0.6093, 0.6538], ["O", 0.0677, 0.2848, 0.7835], ["O", 0.6474, 0.0279, 0.6549], ["Si", 0.7566, 0.5992, 0.7056], ["O", 0.6539, 0.9132, 0.9661], ["O", 0.9449, 0.4228, 0.9617], ["O", 0.6797, 0.1297, 0.9111], ["O", 0.7989, 0.9363, 0.9202], ["N", 0.2866, 0.1492, 0.6209], ["Si", 0.9267, 0.7167, 0.6533], ["O", 0.6969, 0.8987, 0.8288], ["O", 0.6749, 0.2876, 0.8172], ["Si", 0.9329, 0.5404, 0.827], ["Si", 0.6899, 0.2532, 0.7861], ["Al", 0.1653, 0.7307, 0.8732], ["O", 0.9278, 0.3784, 0.7185], ["O", 0.8098, 0.6815, 0.628], ["Al", 0.4205, 0.5115, 0.6478], ["O", 0.9348, 0.824, 0.9211], ["O", 0.5303, 0.1977, 0.7743], ["Si", 0.3989, 0.1687, 0.7563], ["Si", 0.0792, 0.4129, 0.9464], ["O", 0.0812, 0.1001, 0.9052], ["Si", 0.5441, 0.3047, 0.7036], ["Si", 0.411, 0.4553, 0.7382], ["Si", 0.6573, 0.6809, 0.6316], ["O", 0.053, 0.0716, 0.961], ["O", 0.1258, 0.9776, 0.7147], ["Al", 0.0304, 0.4081, 0.8558], ["O", 0.2484, 0.2993, 0.9361], ["Si", 0.0895, 0.1704, 0.9342], ["O", 0.8321, 0.1707, 0.6165], ["Si", 0.9426, 0.4516, 0.6461], ["Si", 0.7627, 0.2694, 0.8933], ["Si", 0.6444, 0.5203, 0.8449], ["Si", 0.9233, 0.774, 0.79], ["Si", 0.2331, 0.2284, 0.6415], ["O", 0.9586, 0.9958, 0.615], ["N", 0.5328, 0.5273, 0.6195], ["O", 0.8251, 0.8089, 0.9707], ["O", 0.0319, 0.8562, 0.7642], ["Si", 0.4031, 0.9431, 0.8409], ["O", 0.6466, 0.2594, 0.8709], ["O", 0.0153, 0.0906, 0.7467], ["O", 0.8279, 0.9238, 0.6627], ["N", 0.0386, 0.4786, 0.6172], ["Si", 0.0961, 0.9994, 0.7472], ["O", 0.6347, 0.5799, 0.8746], ["Al", 0.3363, 0.6546, 0.9178], ["O", 0.3806, 0.052, 0.7343], ["O", 0.1976, 0.4375, 0.8598], ["Si", 0.1403, 0.2313, 0.762], ["O", 0.4574, 0.4453, 0.9671], ["O", 0.6276, 0.591, 0.8171], ["O", 0.9659, 0.6637, 0.8036], ["O", 0.5779, 0.6521, 0.665], ["O", 0.5049, 0.9554, 0.8657], ["O", 0.9236, 0.8918, 0.8099], ["O", 0.1678, 0.3215, 0.6204], ["O", 0.1608, 0.5346, 0.9251], ["Si", 0.5781, 0.6978, 0.699], ["O", 0.0385, 0.583, 0.8546], ["O", 0.6611, 0.2808, 0.7183], ["Si", 0.5347, 0.7981, 0.8195], ["O", 0.7864, 0.3865, 0.7661], ["Si", 0.5062, 0.8607, 0.9523], ["N", 0.7945, 0.3147, 0.6574], ["O", 0.9229, 0.6271, 0.9496], ["O", 0.1069, 0.7481, 0.9053], ["O", 0.437, 0.5657, 0.7127], ["O", 0.2456, 0.3687, 0.7432], ["Si", 0.8626, 0.9646, 0.8318], ["Al", 0.9261, 0.9583, 0.8962], ["Al", 0.516, 0.001, 0.8996], ["O", 0.5164, 0.361, 0.8433], ["O", 0.8514, 0.6997, 0.6818], ["O", 0.2399, 0.8526, 0.8476], ["O", 0.4526, 0.9692, 0.9636], ["O", 0.7812, 0.174, 0.786], ["N", 0.5828, 0.1659, 0.6134], ["N", 0.2393, 0.1427, 0.7651], ["Si", 0.7812, 0.8024, 0.9371], ["O", 0.001, 0.2539, 0.936], ["O", 0.4316, 0.0998, 0.8342], ["Si", 0.1526, 0.4495, 0.6352], ["Si", 0.6158, 0.6402, 0.7865], ["Si", 0.7314, 0.9837, 0.6766], ["O", 0.6254, 0.4604, 0.6908], ["O", 0.6886, 0.379, 0.9626], ["O", 0.493, 0.3857, 0.9153]]}, "structure_after_r2scan": {"lattice_angstrom": [[9.567, 5.524, 0.0], [-9.567, 5.524, 0.0], [0.0, 0.0, 48.308]], "sites_fractional": [["Ga", 0.0007, 0.4914, 0.5807], ["Ga", 0.1719, 0.8384, 0.5758], ["Ga", 0.0011, 0.003, 0.5809], ["Ga", 0.1633, 0.3255, 0.5795], ["Ga", 0.3389, 0.6692, 0.5762], ["Ga", 0.3292, 0.164, 0.5858], ["Ga", 0.502, 0.4954, 0.5821], ["Ga", 0.6718, 0.8376, 0.5812], ["Ga", 0.5141, 0.0241, 0.5836], ["Ga", 0.6517, 0.3076, 0.5838], ["Ga", 0.8294, 0.6625, 0.58], ["Ga", 0.8335, 0.1636, 0.5794], ["N", 0.1678, 0.6667, 0.568], ["N", 0.3382, 0.0031, 0.5683], ["N", 0.1652, 0.1641, 0.5665], ["N", 0.3331, 0.4985, 0.5683], ["N", 0.5025, 0.8421, 0.5696], ["N", 0.4971, 0.3276, 0.5687], ["N", 0.6679, 0.6663, 0.5673], ["N", 0.8329, 0.9975, 0.566], ["N", 0.675, 0.1675, 0.5637], ["N", 0.8289, 0.4925, 0.5713], ["N", 0.9992, 0.8293, 0.5687], ["N", 0.0023, 0.33, 0.566], ["Ga", 0.1659, 0.6657, 0.5262], ["Ga", 0.3369, 0.0036, 0.5275], ["Ga", 0.167, 0.1662, 0.5271], ["Ga", 0.3333, 0.498, 0.5269], ["Ga", 0.5027, 0.8379, 0.5277], ["Ga", 0.4994, 0.3315, 0.5284], ["Ga", 0.6663, 0.6666, 0.5271], ["Ga", 0.833, 0.0004, 0.5268], ["Ga", 0.668, 0.1672, 0.5256], ["Ga", 0.8307, 0.4968, 0.5283], ["Ga", 0.9985, 0.8335, 0.5268], ["Ga", 0.9996, 0.3313, 0.5265], ["N", 0.0, 0.5, 0.5138], ["N", 0.1667, 0.8333, 0.5138], ["N", 0.0, 0.0, 0.5138], ["N", 0.1667, 0.3333, 0.5138], ["N", 0.3333, 0.6667, 0.5138], ["N", 0.3333, 0.1667, 0.5138], ["N", 0.5, 0.5, 0.5138], ["N", 0.6667, 0.8333, 0.5138], ["N", 0.5, 0.0, 0.5138], ["N", 0.6667, 0.3333, 0.5138], ["N", 0.8333, 0.6667, 0.5138], ["N", 0.8333, 0.1667, 0.5138], ["Ga", 0.0, 0.5, 0.4733], ["Ga", 0.1667, 0.8333, 0.4733], ["Ga", 0.0, 0.0, 0.4733], ["Ga", 0.1667, 0.3333, 0.4733], ["Ga", 0.3333, 0.6667, 0.4733], ["Ga", 0.3333, 0.1667, 0.4733], ["Ga", 0.5, 0.5, 0.4733], ["Ga", 0.6667, 0.8333, 0.4733], ["Ga", 0.5, 0.0, 0.4733], ["Ga", 0.6667, 0.3333, 0.4733], ["Ga", 0.8333, 0.6667, 0.4733], ["Ga", 0.8333, 0.1667, 0.4733], ["N", 0.1667, 0.6667, 0.46], ["N", 0.3333, 1.0, 0.46], ["N", 0.1667, 0.1667, 0.46], ["N", 0.3333, 0.5, 0.46], ["N", 0.5, 0.8333, 0.46], ["N", 0.5, 0.3333, 0.46], ["N", 0.6667, 0.6667, 0.46], ["N", 0.8333, 1.0, 0.46], ["N", 0.6667, 0.1667, 0.46], ["N", 0.8333, 0.5, 0.46], ["N", 0.0, 0.8333, 0.46], ["N", 1.0, 0.3333, 0.46], ["Ga", 0.1667, 0.6667, 0.4195], ["Ga", 0.3333, 1.0, 0.4195], ["Ga", 0.1667, 0.1667, 0.4195], ["Ga", 0.3333, 0.5, 0.4195], ["Ga", 0.5, 0.8333, 0.4195], ["Ga", 0.5, 0.3333, 0.4195], ["Ga", 0.6667, 0.6667, 0.4195], ["Ga", 0.8333, 1.0, 0.4195], ["Ga", 0.6667, 0.1667, 0.4195], ["Ga", 0.8333, 0.5, 0.4195], ["Ga", 0.0, 0.8333, 0.4195], ["Ga", 1.0, 0.3333, 0.4195], ["N", 0.0, 0.5, 0.4063], ["N", 0.1667, 0.8333, 0.4063], ["N", 0.0, 0.0, 0.4063], ["N", 0.1667, 0.3333, 0.4063], ["N", 0.3333, 0.6667, 0.4063], ["N", 0.3333, 0.1667, 0.4063], ["N", 0.5, 0.5, 0.4063], ["N", 0.6667, 0.8333, 0.4063], ["N", 0.5, 0.0, 0.4063], ["N", 0.6667, 0.3333, 0.4063], ["N", 0.8333, 0.6667, 0.4063], ["N", 0.8333, 0.1667, 0.4063], ["Ga", 0.0, 0.5, 0.3658], ["Ga", 0.1667, 0.8333, 0.3658], ["Ga", 0.0, 0.0, 0.3658], ["Ga", 0.1667, 0.3333, 0.3658], ["Ga", 0.3333, 0.6667, 0.3658], ["Ga", 0.3333, 0.1667, 0.3658], ["Ga", 0.5, 0.5, 0.3658], ["Ga", 0.6667, 0.8333, 0.3658], ["Ga", 0.5, 0.0, 0.3658], ["Ga", 0.6667, 0.3333, 0.3658], ["Ga", 0.8333, 0.6667, 0.3658], ["Ga", 0.8333, 0.1667, 0.3658], ["N", 0.1667, 0.6667, 0.3525], ["N", 0.3333, 1.0, 0.3525], ["N", 0.1667, 0.1667, 0.3525], ["N", 0.3333, 0.5, 0.3525], ["N", 0.5, 0.8333, 0.3525], ["N", 0.5, 0.3333, 0.3525], ["N", 0.6667, 0.6667, 0.3525], ["N", 0.8333, 1.0, 0.3525], ["N", 0.6667, 0.1667, 0.3525], ["N", 0.8333, 0.5, 0.3525], ["N", 0.0, 0.8333, 0.3525], ["N", 1.0, 0.3333, 0.3525], ["H", 0.3333, 1.0, 0.3314], ["H", 0.1667, 0.1667, 0.3314], ["H", 0.3333, 0.5, 0.3314], ["H", 0.5, 0.8333, 0.3314], ["H", 0.6667, 0.6667, 0.3314], ["H", 0.6667, 0.1667, 0.3314], ["H", 0.8333, 0.5, 0.3314], ["H", 0.0, 0.8333, 0.3314], ["H", 1.0, 0.3333, 0.3314], ["Ga", 0.9965, 0.4945, 0.0005], ["Ga", 0.1628, 0.8345, 0.9982], ["Ga", 0.9973, 0.0013, 0.9956], ["Ga", 0.1701, 0.34, 0.003], ["Ga", 0.3294, 0.6536, 0.9973], ["Ga", 0.3366, 0.1738, 0.9998], ["Ga", 0.4972, 0.4961, 0.0025], ["Ga", 0.6718, 0.8351, 0.9983], ["Ga", 0.495, 0.9949, 0.0021], ["Ga", 0.6687, 0.3423, 0.0001], ["Ga", 0.8309, 0.6817, 0.9977], ["Ga", 0.829, 0.1621, 0.0056], ["N", 0.1655, 0.6671, 0.0102], ["N", 0.3281, 0.0008, 0.0124], ["N", 0.1687, 0.1705, 0.0125], ["N", 0.337, 0.5031, 0.0161], ["N", 0.4951, 0.8282, 0.0137], ["N", 0.5023, 0.3304, 0.0149], ["N", 0.6618, 0.6651, 0.0135], ["N", 0.8365, 0.0006, 0.0135], ["N", 0.6636, 0.1684, 0.0121], ["N", 0.8371, 0.5114, 0.0124], ["N", 0.003, 0.8394, 0.012], ["N", 0.9926, 0.3291, 0.0152], ["Ga", 0.1681, 0.6677, 0.0524], ["Ga", 0.3316, 0.0001, 0.0533], ["Ga", 0.1669, 0.1666, 0.053], ["Ga", 0.3347, 0.5019, 0.0549], ["Ga", 0.4992, 0.8311, 0.0532], ["Ga", 0.4998, 0.3327, 0.0543], ["Ga", 0.6661, 0.6666, 0.0536], ["Ga", 0.8341, 0.9983, 0.0539], ["Ga", 0.6653, 0.1672, 0.054], ["Ga", 0.8341, 0.503, 0.053], ["Ga", 0.0004, 0.8343, 0.0527], ["Ga", 0.9999, 0.3336, 0.0551], ["N", 0.0, 0.5, 0.067], ["N", 0.1667, 0.8333, 0.067], ["N", 0.0, 0.0, 0.067], ["N", 0.1667, 0.3333, 0.067], ["N", 0.3333, 0.6667, 0.067], ["N", 0.3333, 0.1667, 0.067], ["N", 0.5, 0.5, 0.067], ["N", 0.6667, 0.8333, 0.067], ["N", 0.5, 0.0, 0.067], ["N", 0.6667, 0.3333, 0.067], ["N", 0.8333, 0.6667, 0.067], ["N", 0.8333, 0.1667, 0.067], ["Ga", 0.0, 0.5, 0.1075], ["Ga", 0.1667, 0.8333, 0.1075], ["Ga", 0.0, 0.0, 0.1075], ["Ga", 0.1667, 0.3333, 0.1075], ["Ga", 0.3333, 0.6667, 0.1075], ["Ga", 0.3333, 0.1667, 0.1075], ["Ga", 0.5, 0.5, 0.1075], ["Ga", 0.6667, 0.8333, 0.1075], ["Ga", 0.5, 0.0, 0.1075], ["Ga", 0.6667, 0.3333, 0.1075], ["Ga", 0.8333, 0.6667, 0.1075], ["Ga", 0.8333, 0.1667, 0.1075], ["N", 0.1667, 0.6667, 0.1208], ["N", 0.3333, 1.0, 0.1208], ["N", 0.1667, 0.1667, 0.1208], ["N", 0.3333, 0.5, 0.1208], ["N", 0.5, 0.8333, 0.1208], ["N", 0.5, 0.3333, 0.1208], ["N", 0.6667, 0.6667, 0.1208], ["N", 0.8333, 1.0, 0.1208], ["N", 0.6667, 0.1667, 0.1208], ["N", 0.8333, 0.5, 0.1208], ["N", 0.0, 0.8333, 0.1208], ["N", 1.0, 0.3333, 0.1208], ["Ga", 0.1667, 0.6667, 0.1613], ["Ga", 0.3333, 1.0, 0.1613], ["Ga", 0.1667, 0.1667, 0.1613], ["Ga", 0.3333, 0.5, 0.1613], ["Ga", 0.5, 0.8333, 0.1613], ["Ga", 0.5, 0.3333, 0.1613], ["Ga", 0.6667, 0.6667, 0.1613], ["Ga", 0.8333, 1.0, 0.1613], ["Ga", 0.6667, 0.1667, 0.1613], ["Ga", 0.8333, 0.5, 0.1613], ["Ga", 0.0, 0.8333, 0.1613], ["Ga", 1.0, 0.3333, 0.1613], ["N", 0.0, 0.5, 0.1745], ["N", 0.1667, 0.8333, 0.1745], ["N", 0.0, 0.0, 0.1745], ["N", 0.1667, 0.3333, 0.1745], ["N", 0.3333, 0.6667, 0.1745], ["N", 0.3333, 0.1667, 0.1745], ["N", 0.5, 0.5, 0.1745], ["N", 0.6667, 0.8333, 0.1745], ["N", 0.5, 0.0, 0.1745], ["N", 0.6667, 0.3333, 0.1745], ["N", 0.8333, 0.6667, 0.1745], ["N", 0.8333, 0.1667, 0.1745], ["Ga", 0.0, 0.5, 0.2151], ["Ga", 0.1667, 0.8333, 0.2151], ["Ga", 0.0, 0.0, 0.2151], ["Ga", 0.1667, 0.3333, 0.2151], ["Ga", 0.3333, 0.6667, 0.2151], ["Ga", 0.3333, 0.1667, 0.2151], ["Ga", 0.5, 0.5, 0.2151], ["Ga", 0.6667, 0.8333, 0.2151], ["Ga", 0.5, 0.0, 0.2151], ["Ga", 0.6667, 0.3333, 0.2151], ["Ga", 0.8333, 0.6667, 0.2151], ["Ga", 0.8333, 0.1667, 0.2151], ["N", 0.1667, 0.6667, 0.2283], ["N", 0.3333, 1.0, 0.2283], ["N", 0.1667, 0.1667, 0.2283], ["N", 0.3333, 0.5, 0.2283], ["N", 0.5, 0.8333, 0.2283], ["N", 0.5, 0.3333, 0.2283], ["N", 0.6667, 0.6667, 0.2283], ["N", 0.8333, 1.0, 0.2283], ["N", 0.6667, 0.1667, 0.2283], ["N", 0.8333, 0.5, 0.2283], ["N", 0.0, 0.8333, 0.2283], ["N", 1.0, 0.3333, 0.2283], ["H", 0.3333, 1.0, 0.2494], ["H", 0.1667, 0.1667, 0.2494], ["H", 0.3333, 0.5, 0.2494], ["H", 0.5, 0.8333, 0.2494], ["H", 0.6667, 0.6667, 0.2494], ["H", 0.6667, 0.1667, 0.2494], ["H", 0.8333, 0.5, 0.2494], ["H", 0.0, 0.8333, 0.2494], ["H", 1.0, 0.3333, 0.2494], ["O", 0.1593, 0.8648, 0.956], ["Si", 0.9581, 0.9741, 0.6472], ["N", 0.946, 0.39, 0.821], ["O", 0.0226, 0.8688, 0.6522], ["O", 0.7594, 0.686, 0.7746], ["O", 0.6418, 0.8021, 0.6182], ["Al", 0.2822, 0.0317, 0.7066], ["Si", 0.9173, 0.2404, 0.8048], ["O", 0.9195, 0.1245, 0.8254], ["O", 0.1738, 0.4499, 0.9742], ["O", 0.4082, 0.5638, 0.8979], ["O", 0.901, 0.2939, 0.8802], ["O", 0.0436, 0.4012, 0.665], ["O", 0.8173, 0.1085, 0.694], ["Si", 0.3322, 0.5767, 0.8659], ["O", 0.3683, 0.1759, 0.9595], ["Si", 0.6965, 0.1647, 0.6351], ["Si", 0.5524, 0.5493, 0.9053], ["O", 0.3854, 0.7011, 0.9597], ["O", 0.8917, 0.9307, 0.8623], ["O", 0.4103, 0.161, 0.6868], ["Al", 0.3321, 0.0119, 0.9443], ["Si", 0.7937, 0.3882, 0.7335], ["O", 0.5877, 0.844, 0.695], ["N", 0.6397, 0.649, 0.9312], ["O", 0.4334, 0.308, 0.7319], ["O", 0.448, 0.8806, 0.8147], ["O", 0.8064, 0.4086, 0.9139], ["O", 0.3743, 0.0206, 0.9111], ["O", 0.7865, 0.5213, 0.8444], ["O", 0.0729, 0.123, 0.6593], ["O", 0.4765, 0.8421, 0.9192], ["O", 0.545, 0.734, 0.789], ["N", 0.4375, 0.6524, 0.8408], ["Si", 0.5572, 0.2402, 0.8437], ["O", 0.815, 0.5426, 0.7273], ["Al", 0.8826, 0.2813, 0.6875], ["O", 0.2982, 0.561, 0.6418], ["O", 0.4955, 0.5071, 0.7648], ["O", 0.3151, 0.3306, 0.6624], ["Si", 0.0327, 0.7663, 0.932], ["O", 0.6834, 0.6887, 0.7173], ["Si", 0.3969, 0.3292, 0.9437], ["O", 0.2824, 0.6767, 0.8835], ["Si", 0.825, 0.4572, 0.9452], ["O", 0.9738, 0.6053, 0.6512], ["O", 0.0501, 0.2729, 0.7838], ["O", 0.6319, 0.022, 0.6545], ["Si", 0.736, 0.5857, 0.7058], ["O", 0.6519, 0.919, 0.9667], ["O", 0.9409, 0.4244, 0.9621], ["O", 0.674, 0.1284, 0.9127], ["O", 0.7911, 0.9325, 0.9206], ["N", 0.2557, 0.1192, 0.6201], ["Si", 0.9114, 0.7065, 0.653], ["O", 0.6864, 0.8904, 0.8289], ["O", 0.6647, 0.2895, 0.8175], ["Si", 0.9221, 0.5323, 0.8283], ["Si", 0.6762, 0.2461, 0.7869], ["Al", 0.159, 0.7251, 0.8735], ["O", 0.9129, 0.3739, 0.7179], ["O", 0.7968, 0.6753, 0.6274], ["Al", 0.4091, 0.4928, 0.6488], ["O", 0.9324, 0.8256, 0.9213], ["O", 0.5161, 0.1932, 0.7755], ["Si", 0.3818, 0.1566, 0.7577], ["Si", 0.0757, 0.4139, 0.9473], ["O", 0.0723, 0.1029, 0.9053], ["Si", 0.5248, 0.2904, 0.7046], ["Si", 0.3962, 0.4439, 0.7387], ["Si", 0.6415, 0.6711, 0.6317], ["O", 0.0529, 0.0682, 0.961], ["O", 0.1136, 0.965, 0.7159], ["Al", 0.0237, 0.4026, 0.8566], ["O", 0.2425, 0.2989, 0.9367], ["Si", 0.0842, 0.1696, 0.9348], ["O", 0.8204, 0.1625, 0.6167], ["Si", 0.9343, 0.4449, 0.6457], ["Si", 0.759, 0.2664, 0.8943], ["Si", 0.6357, 0.5142, 0.846], ["Si", 0.9098, 0.7638, 0.7907], ["Si", 0.216, 0.2098, 0.6407], ["O", 0.9302, 0.9718, 0.6149], ["N", 0.521, 0.5151, 0.6199], ["O", 0.8204, 0.8097, 0.971], ["O", 0.0189, 0.8465, 0.7652], ["Si", 0.3976, 0.9367, 0.8412], ["O", 0.6425, 0.2487, 0.8713], ["O", 0.0004, 0.0799, 0.7469], ["O", 0.8081, 0.9124, 0.6633], ["N", 0.0329, 0.4689, 0.6173], ["Si", 0.0812, 0.9889, 0.748], ["O", 0.6318, 0.5806, 0.8755], ["Al", 0.3334, 0.6539, 0.9179], ["O", 0.366, 0.0377, 0.7366], ["O", 0.19, 0.4312, 0.8612], ["Si", 0.1244, 0.2204, 0.7625], ["O", 0.4463, 0.4397, 0.968], ["O", 0.6157, 0.5728, 0.8169], ["O", 0.9517, 0.6538, 0.8047], ["O", 0.5651, 0.6403, 0.6652], ["O", 0.4997, 0.9495, 0.866], ["O", 0.9114, 0.8811, 0.811], ["O", 0.1599, 0.3128, 0.6201], ["O", 0.1578, 0.5357, 0.9262], ["Si", 0.5622, 0.6887, 0.6988], ["O", 0.0311, 0.5767, 0.8555], ["O", 0.6448, 0.2698, 0.7188], ["Si", 0.5238, 0.7868, 0.8202], ["O", 0.7747, 0.3756, 0.7663], ["Si", 0.5051, 0.8627, 0.952], ["N", 0.7845, 0.3101, 0.6571], ["O", 0.9196, 0.6287, 0.9501], ["O", 0.1034, 0.7464, 0.9058], ["O", 0.4234, 0.5545, 0.7129], ["O", 0.2311, 0.3596, 0.7441], ["Si", 0.8512, 0.9565, 0.8322], ["Al", 0.9189, 0.9588, 0.8965], ["Al", 0.5121, 0.0018, 0.8994], ["O", 0.5081, 0.354, 0.8468], ["O", 0.8318, 0.6755, 0.6811], ["O", 0.2343, 0.8477, 0.8482], ["O", 0.448, 0.9685, 0.9636], ["O", 0.7642, 0.1641, 0.788], ["N", 0.574, 0.1651, 0.6134], ["N", 0.2226, 0.1317, 0.7663], ["Si", 0.7765, 0.7987, 0.9371], ["O", 0.9952, 0.2515, 0.939], ["O", 0.4264, 0.0942, 0.835], ["Si", 0.143, 0.4381, 0.6361], ["Si", 0.6034, 0.6279, 0.787], ["Si", 0.7119, 0.9746, 0.6766], ["O", 0.6016, 0.4464, 0.6919], ["O", 0.6859, 0.3825, 0.9632], ["O", 0.4879, 0.3833, 0.9157]]}, "definitions": "The barrier for holes is the channel's valence edge less the insulator's, and that for electrons is the insulator's conduction edge less the channel's. By our own rule, the glass's valence edge passes over one filled level for every 20 anions, which in oxides usually puts it 0.2 to 0.7 eV under the highest, and with nitrogen can put it further. Its conduction edge passes over up to as many empty levels that are spread over fewer than ten atoms.", "run_times": ["r²SCAN and HSE06 on the channel's crystal (4 atoms): 11 s on 16 vCPUs (Intel Xeon).", "melt, quench and vibrations of the glass with PET-MAD, 6 runs (118 atoms): 1,769 to 3,896 s each on 4 vCPUs (AMD EPYC).", "r²SCAN relaxation of the glass in the DFT code, 6 runs (118 atoms): 90 to 330 s each on 16 vCPUs (AMD EPYC, Intel Xeon).", "levels of the glass in the DFT code, once with HSE06 and twice with dielectric-dependent PBE0, 6 runs (118 atoms): 316 to 517 s each on 16 vCPUs (AMD EPYC, Intel Xeon).", "melt and quench of the insulator on the channel with PET-MAD, 10 runs (303 atoms): 811 to 2,519 s each on 16 vCPUs (AMD EPYC, Intel Xeon).", "r²SCAN relaxation of the stack in the DFT code, 10 runs (393 atoms): 406 to 1,847 s each on 16 vCPUs (AMD EPYC, Intel Xeon)."]}